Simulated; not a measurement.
{"material": "amorphous SiO₂/largely crystalline HfO₂ with an oxide layer of 75% Sr and 25% Nd", "family": "dipole layers between amorphous silica and largely crystalline hafnia", "design": {"dopant": "Nd", "codopant": "Sr", "share": 75}, "added_cations_1e14_per_cm2": {"Nd": 1.81, "Sr": 5.44}, "method": "Learned potentials made this structure. NEP89 quenched the two films, and PET-MAD relaxed them, and then, with every mass set to 25 u, melted the middle of the stack at 5000 K, held it at 3200 K for 4.5 ps, cooled it to 1400 K in 9 ps and then to 100 K, and relaxed it. r²SCAN in our DFT code at 500 eV (PAW, Γ point, dipole correction) then relaxed it for up to 12 steps, towards 0.12 eV/Å. Atoms tagged 0 stayed where the potentials put them, and those tagged 2 moved as one body. The undoped stacks' and crystalline oxides' values were calculated beforehand in our DFT code, with the same PAW files. A threshold shift is the vacuum step of a blank, which is the same stack with a layer of HfO₂, less this stack's. The learned potential is poor for open 4f shells, so it melted La in place of Nd, and only the DFT relaxation tells the two apart. There Nd is trivalent, with its 4f electrons held in the core, so their levels are left out of the gap.", "check_against_measurements": "This method missed its check: for six elements, differences between mean shifts were 0.32 V off, where 0.25 was allowed and predicting no change gives 0.44. That supports a large change's direction, and not its size. The other quantities are unchecked. No measured shift was compared for Nd. Measured with Sr alone, in other stacks: the most negative of five caps of unknown dose (Kirsch et al., Applied Physics Letters, 2008), whose shifts were 0.25 to 0.6 V in size (Sivasubramani et al., VLSI Symposium 2007).", "limits": "There is no silicon channel, gate metal or fixed charge, and the layer was put at the interface by hand. The potentials have no explicit long-range electrostatics. PET-MAD's energies favour large dipoles more than r²SCAN's do, so it probably exaggerates differences between layers. The slab's free faces can set its gap. The melt's height is fixed by an assumed volume for each oxide, which the added thickness mostly repeats.", "note": "This is one small glass. Its step scatters from glass to glass by 0.6 to 1.2 V, depending on the layer, so only the mean of many is a prediction. A state's shares are as our DFT code divides it among the atoms, and another division would give other shares.", "caution": "Some of these results are doubtful; see the notes after them.", "zero_of_the_shifts": "The blank only adds HfO₂ to HfO₂, which should shift nothing, yet its vacuum step lies 0.26 ± 0.05 V from that of the stack with no layer, for an unknown cause. So the zero of these shifts is unsure by about that much, and those from the blank were mostly more negative than the measured ones.", "threshold_shift_of_all_cells_V": {"mean": -0.955, "standard_error": 0.083, "cells": 128, "mean_from_the_stack_with_no_layer": -0.69}, "r2SCAN": {"vacuum_step_hafnia_less_silica_eV": -0.651, "slab_gap_eV": 3.444, "highest_filled_state_shares": {"O": 0.96, "Si": 0.02, "Hf": 0.01, "Sr": 0.01, "Nd": 0.0}, "lowest_empty_state_shares": {"O": 0.37, "Si": 0.02, "Hf": 0.0, "Sr": 0.09, "Nd": 0.52}, "threshold_shift_V": -0.376, "largest_force_left_eV_per_angstrom": 0.068, "dopants": {"Nd": {"effective_coordination_number": 5.32, "oxygen_bond_angstrom": 2.432, "share_of_its_oxygens_on_Si": 0.75, "share_of_its_oxygens_on_Hf": 0.33}, "Sr": {"effective_coordination_number": 5.56, "oxygen_bond_angstrom": 2.544, "share_of_its_oxygens_on_Si": 0.74, "share_of_its_oxygens_on_Hf": 0.39}}, "Si_O_Si_bridges": 39, "oxygens_on_one_Si": 18, "O_O_bonds": 0}, "structure_from_the_learned_potentials": {"cell_angstrom": [10.5, 10.5, 29.0], "elements": "O Si O Si O O O O O O Si O Si O O O O Si O Si O O O Si O O Si O O O O Si Si Si O O Si O Si O O O O O O O Si Si Si O Si O Si Si O Si O O O O Si O Si Si O O O O O O Si O O Hf O O O O O O O Hf O O Hf O O Hf Hf Hf Hf O O O O O Hf O O O O O Hf O Hf Hf Hf O Hf O Hf Hf O O O Hf O Hf Hf O O O O Hf O O O O O O Hf O O Hf O O Hf O O Hf Hf O O O O Sr O Sr O Sr Nd O Sr Sr O O O O Sr Nd O", "tags": "10001100010110110101101110011001111100011100111000100111100001000000010011211212221112221112221121211221212112211211211221221222211222112112221111111111111111111", "positions_angstrom": [[1.706, 2.691, 10.42], [8.499, 0.38, 6.406], [6.005, 5.307, 7.998], [9.253, 5.872, 6.941], [6.476, 1.697, 12.105], [6.77, 4.033, 10.095], [2.183, 1.842, 8.187], [8.112, 10.235, 7.849], [0.698, 2.908, 6.267], [6.179, 9.125, 9.459], [9.8, 2.844, 7.114], [9.504, 5.706, 10.716], [1.03, 1.646, 9.307], [5.594, 0.103, 7.38], [0.896, 4.096, 16.314], [9.041, 1.226, 17.512], [1.512, 9.627, 7.856], [6.926, 8.766, 10.846], [10.091, 1.973, 8.45], [9.35, 7.034, 9.813], [4.204, 3.924, 9.601], [7.318, 10.379, 5.394], [6.946, 1.103, 9.62], [3.16, 3.588, 10.82], [7.746, 10.004, 11.464], [7.854, 5.862, 6.109], [1.434, 7.113, 6.092], [8.534, 9.386, 16.478], [2.521, 8.535, 9.854], [1.994, 0.681, 5.826], [9.397, 4.352, 7.48], [9.569, 0.151, 16.317], [1.122, 9.147, 10.551], [1.466, 4.237, 14.743], [6.947, 6.936, 13.906], [5.88, 7.997, 11.824], [5.011, 2.874, 6.191], [5.503, 6.865, 5.891], [4.252, 7.87, 5.899], [7.92, 7.535, 10.483], [3.009, 0.061, 14.123], [0.9, 0.256, 10.167], [9.069, 6.907, 8.205], [4.816, 9.271, 5.183], [10.419, 8.23, 9.949], [2.468, 4.857, 11.481], [5.326, 2.543, 12.838], [2.5, 8.381, 8.247], [2.096, 2.129, 6.582], [8.59, 2.023, 6.384], [4.526, 0.035, 14.588], [5.71, 4.23, 5.61], [5.738, 3.947, 8.875], [5.741, 7.963, 13.5], [4.374, 7.241, 13.891], [7.654, 1.157, 11.127], [3.007, 4.678, 14.82], [1.685, 7.072, 7.712], [0.053, 6.23, 5.973], [9.991, 10.393, 6.1], [1.025, 9.971, 6.326], [3.984, 2.651, 11.91], [6.66, 10.376, 8.562], [6.28, 5.552, 6.398], [3.852, 8.416, 7.366], [5.303, 1.534, 5.309], [3.381, 3.003, 6.157], [5.571, 2.79, 7.736], [1.128, 8.597, 5.497], [1.2, 2.801, 14.012], [5.718, 0.02, 5.757], [2.946, 6.941, 5.406], [8.136, 2.613, 19.63], [7.856, 9.41, 18.362], [6.312, 9.273, 21.997], [4.579, 5.448, 20.211], [1.155, 7.918, 19.984], [6.309, 4.026, 21.998], [6.084, 2.89, 18.049], [8.062, 3.7, 23.809], [8.061, 8.951, 23.81], [4.559, 5.14, 22.292], [2.745, 0.184, 18.157], [1.159, 0.196, 20.166], [9.748, 1.184, 19.626], [9.81, 9.274, 21.994], [1.068, 1.258, 23.757], [8.06, 10.389, 22.284], [1.236, 4.235, 18.286], [2.754, 1.493, 19.671], [7.831, 4.186, 18.394], [9.813, 1.299, 21.803], [4.562, 1.258, 23.756], [2.808, 4.027, 21.999], [2.955, 2.904, 18.074], [7.888, 0.144, 20.166], [4.562, 10.388, 22.285], [4.551, 0.172, 20.011], [1.058, 3.698, 23.817], [9.733, 5.013, 18.263], [7.867, 3.985, 16.355], [6.311, 6.55, 21.807], [2.81, 7.804, 23.388], [7.934, 5.385, 20.117], [2.81, 2.551, 23.384], [4.522, 4.116, 18.7], [9.811, 2.553, 23.385], [0.029, 7.465, 17.766], [1.158, 9.184, 18.326], [1.056, 8.951, 23.811], [1.06, 5.138, 22.291], [9.952, 6.702, 19.575], [1.202, 8.967, 12.119], [2.813, 1.304, 21.797], [6.199, 8.214, 18.01], [2.899, 6.874, 19.684], [4.556, 3.698, 23.812], [6.302, 6.847, 19.65], [4.549, 9.482, 18.248], [9.814, 4.023, 21.998], [8.053, 1.261, 23.754], [2.95, 5.417, 18.207], [1.067, 6.51, 23.761], [1.059, 10.39, 22.284], [8.161, 7.8, 19.59], [2.815, 6.554, 21.804], [2.809, 9.278, 22.002], [9.81, 6.55, 21.807], [8.062, 6.51, 23.762], [1.105, 5.359, 20.076], [6.286, 1.55, 19.708], [6.309, 1.3, 21.798], [4.562, 8.948, 23.81], [6.311, 7.802, 23.389], [0.791, 2.537, 19.29], [6.35, 0.3, 18.113], [9.811, 7.806, 23.386], [4.596, 7.995, 19.906], [9.817, 9.8, 18.873], [6.308, 2.553, 23.382], [8.062, 5.14, 22.289], [4.561, 6.507, 23.766], [2.956, 8.163, 18.006], [4.529, 2.699, 20.103], [5.672, 9.539, 13.949], [5.202, 5.435, 15.211], [9.038, 1.893, 11.447], [0.565, 0.582, 13.191], [0.628, 10.247, 16.483], [2.387, 1.496, 16.046], [7.166, 5.462, 11.754], [9.188, 0.916, 14.948], [2.31, 6.804, 12.874], [0.132, 3.91, 11.88], [5.927, 3.999, 13.256], [0.508, 5.387, 14.028], [5.115, 1.646, 14.261], [6.131, 5.436, 18.139], [9.544, 6.028, 15.934], [7.128, 1.822, 15.993], [4.651, 10.459, 16.213]]}, "structure_after_r2SCAN": {"cell_angstrom": [10.5, 10.5, 29.0], "elements": "O Si O Si O O O O O O Si O Si O O O O Si O Si O O O Si O O Si O O O O Si Si Si O O Si O Si O O O O O O O Si Si Si O Si O Si Si O Si O O O O Si O Si Si O O O O O O Si O O Hf O O O O O O O Hf O O Hf O O Hf Hf Hf Hf O O O O O Hf O O O O O Hf O Hf Hf Hf O Hf O Hf Hf O O O Hf O Hf Hf O O O O Hf O O O O O O Hf O O Hf O O Hf O O Hf Hf O O O O Sr O Sr O Sr Nd O Sr Sr O O O O Sr Nd O", "tags": "10001100010110110101101110011001111100011100111000100111100001000000010011211212221112221112221121211221212112211211211221221222211222112112221111111111111111111", "positions_angstrom": [[1.68, 2.709, 10.37], [8.499, 0.38, 6.406], [6.005, 5.307, 7.998], [9.253, 5.872, 6.941], [6.398, 1.72, 12.046], [6.713, 4.058, 10.134], [2.183, 1.842, 8.187], [8.112, 10.235, 7.849], [0.698, 2.908, 6.267], [6.115, 9.13, 9.42], [9.8, 2.844, 7.114], [9.356, 5.738, 10.706], [1.024, 1.641, 9.29], [5.594, 0.103, 7.38], [0.376, 4.369, 15.969], [8.671, 1.642, 17.068], [1.512, 9.627, 7.856], [6.832, 8.766, 10.81], [10.091, 1.973, 8.45], [9.286, 7.068, 9.803], [4.167, 3.966, 9.507], [7.318, 10.379, 5.394], [6.909, 1.105, 9.604], [3.095, 3.669, 10.707], [7.62, 9.993, 11.477], [7.854, 5.862, 6.109], [1.434, 7.113, 6.092], [8.06, 9.8, 16.046], [2.48, 8.531, 9.86], [1.994, 0.681, 5.826], [9.397, 4.352, 7.48], [9.144, 0.521, 15.894], [1.067, 9.151, 10.529], [1.13, 4.403, 14.499], [6.859, 7.052, 13.861], [5.796, 7.923, 11.735], [5.011, 2.874, 6.191], [5.503, 6.865, 5.891], [4.252, 7.87, 5.899], [7.857, 7.574, 10.444], [2.801, 0.251, 13.639], [0.876, 0.258, 10.144], [9.069, 6.907, 8.205], [4.816, 9.271, 5.183], [10.367, 8.245, 9.903], [2.374, 4.952, 11.297], [5.249, 2.609, 12.717], [2.5, 8.381, 8.247], [2.096, 2.129, 6.582], [8.59, 2.023, 6.384], [4.243, 0.095, 14.268], [5.71, 4.23, 5.61], [5.738, 3.947, 8.875], [5.612, 8.017, 13.411], [4.258, 7.279, 13.787], [7.586, 1.139, 11.113], [2.688, 4.786, 14.665], [1.685, 7.072, 7.712], [0.053, 6.23, 5.973], [9.991, 10.393, 6.1], [1.025, 9.971, 6.326], [3.926, 2.779, 11.815], [6.66, 10.376, 8.562], [6.28, 5.552, 6.398], [3.852, 8.416, 7.366], [5.303, 1.534, 5.309], [3.381, 3.003, 6.157], [5.571, 2.79, 7.736], [1.128, 8.597, 5.497], [0.923, 2.939, 13.797], [5.718, 0.02, 5.757], [2.946, 6.941, 5.406], [7.626, 2.94, 19.171], [7.348, 9.742, 17.913], [5.791, 9.611, 21.559], [4.067, 5.77, 19.773], [0.623, 8.254, 19.549], [5.789, 4.364, 21.56], [5.59, 3.242, 17.574], [7.542, 4.038, 23.371], [7.541, 9.29, 23.372], [4.039, 5.479, 21.854], [2.247, 0.483, 17.749], [0.646, 0.507, 19.731], [9.248, 1.518, 19.203], [9.29, 9.612, 21.556], [0.548, 1.596, 23.319], [7.54, 10.727, 21.846], [0.722, 4.529, 17.922], [2.246, 1.797, 19.25], [7.336, 4.547, 18.0], [9.293, 1.638, 21.364], [4.042, 1.596, 23.318], [2.287, 4.366, 21.561], [2.44, 3.196, 17.672], [7.376, 0.47, 19.71], [4.041, 10.726, 21.846], [4.065, 0.493, 19.579], [0.538, 4.036, 23.379], [9.237, 5.348, 17.865], [7.417, 4.426, 15.944], [5.79, 6.889, 21.369], [2.29, 8.142, 22.95], [7.402, 5.718, 19.691], [2.29, 2.889, 22.946], [4.003, 4.422, 18.279], [9.29, 2.892, 22.947], [-0.502, 7.81, 17.323], [0.649, 9.502, 17.889], [0.536, 9.289, 23.373], [0.54, 5.477, 21.853], [9.443, 7.049, 19.145], [1.041, 8.966, 12.091], [2.293, 1.642, 21.358], [5.708, 8.528, 17.605], [2.366, 7.177, 19.259], [4.036, 4.036, 23.374], [5.791, 7.176, 19.229], [4.03, 9.739, 17.847], [9.293, 4.361, 21.56], [7.533, 1.599, 23.316], [2.418, 5.712, 17.804], [0.546, 6.849, 23.322], [0.539, 10.728, 21.845], [7.664, 8.131, 19.152], [2.295, 6.892, 21.366], [2.289, 9.617, 21.564], [9.29, 6.888, 21.369], [7.542, 6.848, 23.324], [0.596, 5.704, 19.664], [5.776, 1.864, 19.245], [5.788, 1.639, 21.36], [4.041, 9.286, 23.372], [5.791, 8.14, 22.951], [0.302, 2.864, 18.956], [5.866, 0.649, 17.628], [9.29, 8.144, 22.948], [4.073, 8.3, 19.484], [9.313, 10.162, 18.403], [5.788, 2.891, 22.944], [7.542, 5.478, 21.851], [4.04, 6.846, 23.328], [2.421, 8.452, 17.597], [4.037, 3.018, 19.668], [5.45, 9.617, 13.709], [4.999, 5.49, 15.112], [9.003, 1.807, 11.385], [0.278, 0.635, 12.993], [0.194, 10.558, 15.98], [2.17, 1.713, 15.635], [7.096, 5.58, 11.718], [8.761, 1.3, 14.532], [2.179, 6.852, 12.762], [0.017, 3.918, 11.684], [5.918, 4.009, 13.224], [0.25, 5.525, 13.661], [4.922, 1.709, 14.112], [5.618, 5.772, 17.711], [9.123, 6.326, 15.477], [6.867, 2.261, 15.57], [4.092, 10.404, 15.862]]}, "notes_on_the_results": {"known_limit": "Where our DFT code holds a lanthanide's 4f shell in the core, it uses pslibrary's PAW files with an added f projector. That projector was set by agreement with VASP, so a repeat in VASP isn't wholly independent. "}, "run_times": ["melt and quench of 2 cells with the learned potential PET-MAD, 64 runs (161 atoms): 1,930 to 5,712 s each on 4 vCPUs (AMD EPYC, Intel Xeon).", "r²SCAN relaxation in our DFT code, 128 runs (161 atoms): 146 to 1,354 s each on 16 vCPUs (AMD EPYC, Intel Xeon).", "HSE06 single point in our DFT code, 4 runs (161 atoms): 535 to 1,103 s each on 16 vCPUs (AMD EPYC, Intel Xeon)."]}